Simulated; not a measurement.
{"formula": "LaY2Ge4", "space_group": "Immm", "property": "optical response and colour of a metal", "method": {"name": "r²SCAN", "program": "dft", "known_error": "In our tests on 21 metals, its reflectance near 633 nm missed the measured one by 4 percentage points in the median, but by 19 to 28 in copper, TiN and AuAl₂, and in an earlier test by 38 in VN."}, "notes": ["The spectrum is that of independent particles, without local fields or spin–orbit coupling. The free electrons' damping isn't calculated, but taken as 0.1 eV. The transitions between bands are smeared by 0.1 eV, and their lifetimes, which would smooth peaks and dips, are left out.", "A reflectance is a flat surface's at normal incidence, and the colour is that of its mirror reflection in daylight. They and ε are means over polarisations. The film is free-standing and has that mean ε, and the sunlight is AM1.5G. The sphere is far smaller than the wavelength, and a value for a range is a mean over photon energy. The dip is the lowest clear local minimum from 390 to 750 nm, and its place is only rough.", "r²SCAN misplaces the f levels of La, so the transitions from or to them are unreliable.", "The lowest plasmon is taken as the first energy at which ε₁ rises through zero with an ε₂ under 2, or under 5 if that zero is sharp. The strongest peak of energy loss can lie far higher. Over 8 eV ε₁ often grazes zero, so the plasmon can be many eV wide, and another zero could have counted. Its energy hasn't been tested against measurement."], "structure": {"cell": {"a": 4.049, "b": 4.374, "c": 18.307}, "sites": [["La", "2a", 0, 0, 0], ["Y", "4j", 0.5, 0, 0.1818], ["Ge", "4i", 0, 0, 0.4313], ["Ge", "4j", 0.5, 0, 0.3413]], "relaxed_in": "r²SCAN", "starting_structure": "a calculated one from the Alexandria database"}, "values": {"unscreened_plasma_energy_of_free_electrons_eV": 3.12, "least_unscreened_plasma_energy_over_polarisations_eV": 2.08, "polarisation_of_plasmon_and_onset": "along a", "lowest_plasmon_eV": 14.44, "interband_onset_eV": null, "reflectance_percent": {"450 nm": 48, "550 nm": 40, "633 nm": 46, "650 nm": 47}, "permittivity_at_633_nm": {"ε1": 1.4, "ε2": 14}, "dip_in_reflectance": {"wavelength_nm": 530, "reflectance_percent": 40}, "interband_ε2": {"0.5 eV": 44, "0.75 eV": 41, "1 eV": 34, "1.25 eV": 30, "1.5 eV": 21, "2 eV": 14, "3 eV": 15, "5 eV": 9.0}, "colour_CIELAB": {"L*": 71, "a*": 6, "b*": -6, "C*": 8}, "sunlight_absorbed_by_an_opaque_piece_percent": 47, "daylight_through_a_10_nm_film_percent": 33, "width_of_hyperbolic_range_eV": 0.0, "absorption_of_a_small_sphere_in_water_um2_per_um3": {"400 to 700 nm": 14, "700 to 1350 nm": 6.1}, "mean_interband_ε2_from_800_to_2500_nm": 34}, "ground_state": {"method": "r²SCAN", "program": "dft", "energy_above_hull_meV_per_atom": 23, "magnetic_order": "none"}, "notes_on_the_results": {"notes": ["The free electrons' plasma energy is 3.12 eV (4.0 along a, 2.1 along b and 3.0 along c). The plasmon is given for light polarised along a, where the crystal conducts best. That polarisation's ε₁ first rises through zero at 1.06 eV, but with an ε₂ of 30 that is too damped to count as a plasmon. The lowest zero that is sharp, or has little loss, is the plasmon at 14.44 eV.", "Up to 8 eV, the mean ε₂ of the transitions between bands has a local peak of 18 at 2.8 eV. For light polarised along a, the ε₂ of the transitions between bands is already over 1 at 0.3 eV, the lowest energy that is looked at, so no onset is given. A clear window, in which it stays under 1 just above the plasmon, is looked for only where the plasmon lies under 5 eV.", "At 633 nm, depending on the polarisation, it reflects 45% along a, 41% along b and 51% along c, a contrast of 10 points.", "Between 0.5 and 5 eV, a small sphere of it in water absorbs with its most prominent peak at 2.15 eV, where its cross-section for each volume is 14 μm² per μm³ and ε is 3.6 + 9.6i for the polarisation that absorbs most. By 5 eV that cross-section has risen further, to 59. The sphere's plasmon needs ε₁ near −3.5 and a small ε₂.", "From 3.22 eV to 4.38 eV, ε₁ is negative for one polarisation and positive for another, and that is the widest of several such stretches. But to count as hyperbolic it has to be larger in size than ε₂ in both, and no such range is 0.05 eV wide. Within that stretch it comes nearest at 3.88 eV, where ε is −0.86 + 12i along a, 3.3 + 12i along b and −6.0 + 13i along c."]}, "run_times": {"this_property": ["r²SCAN single point with independent-particle optics (7 atoms, 384 k-points, 192-point k-mesh for the optics, 114 bands, k·p interpolation between the k-points): 92 s on 4 vCPUs (AMD EPYC)."]}}